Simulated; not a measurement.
{"formula": "CsFe2F6", "space_group": "Pnma", "property": "magnetic ground state among collinear orders", "method": {"name": "r²SCAN+U (U = 2.5 eV on Fe)", "program": "dft", "known_error": "On oxides and halides with a U in our tests, it told rightly whether a magnet has a net moment or is an antiferromagnet in 158 of 184, missed measured ordered moments by 0.3 μB on average, and gave an order to 10 of 11 that really have none. Its competing phases and elements may have used any of our builds. Put on one zero, their energies agreed within 0.13 meV per atom in nine of ten, but about one magnetic run in fifty ended in another state."}, "notes": ["The moments are spins alone, and a site's is that within a sphere whose radius is about 0.4 of its atom's shortest bond.", "A label such as Fe1 counts that element's sites, in the structure's order.", "In our tests on five chlorides and bromides, the gap in r²SCAN with a U was up to 1.5 eV too narrow. We have tested no fluoride, whose gap may be several eV too narrow."], "caution": "Some of these results are doubtful; see the notes after them.", "values": {"magnetic_order": "antiferromagnetic", "kind_of_order_is_decided_in_this_method": true, "net_moment_μB_per_formula_unit": 0.0, "site_moments_μB": {"Fe1": [4.06, -4.06], "Fe2": [3.43, -3.43], "F3": [0.11, -0.11, 0.07, -0.07], "F4": [0.11, -0.11, 0.07, -0.07]}, "list_of_orders": [{"order": "spins opposed in all of the Fe2–Fe2 pairs at 3.61 Å, half of the Fe1–Fe2 pairs at 3.67 Å, half at 3.71 Å, all of the Fe1–Fe1 pairs at 3.76 Å, all at 6.32 Å and all of the Fe2–Fe2 pairs at 6.43 Å", "energy_meV_per_magnetic_atom": -35}, {"order": "spins opposed in all of the Fe2–Fe2 pairs at 3.61 Å, half of the Fe1–Fe2 pairs at 3.67 Å, half at 3.71 Å, all of the Fe1–Fe1 pairs at 3.76 Å, none at 6.32 Å and all of the Fe2–Fe2 pairs at 6.43 Å", "energy_meV_per_magnetic_atom": -35}, {"order": "the ground state's order (spins opposed in all of the Fe2–Fe2 pairs at 3.61 Å, half of the Fe1–Fe2 pairs at 3.67 Å, half at 3.71 Å, all of the Fe1–Fe1 pairs at 3.76 Å, all at 6.32 Å and none of the Fe2–Fe2 pairs at 6.43 Å)", "energy_meV_per_magnetic_atom": -35}, {"order": "parallel spins", "energy_meV_per_magnetic_atom": 0}]}, "structure": {"cell": {"a": 7.196, "b": 7.512, "c": 10.401}, "sites": [["Cs", "4c", 0.0132, 0.25, 0.373], ["Fe", "4a", 0, 0, 0], ["Fe", "4c", 0.2161, 0.25, 0.7355], ["F", "4c", 0.0497, 0.25, 0.0438], ["F", "4c", 0.4538, 0.25, 0.8303], ["F", "8d", 0.142, 0.0213, 0.8442], ["F", "8d", 0.2244, 0.5611, 0.0911]], "relaxed_in": "r²SCAN+U (U = 2.5 eV on Fe)", "starting_structure": "a measured one from the Crystallography Open Database"}, "ground_state": {"method": "r²SCAN+U", "program": "dft", "energy_above_hull_meV_per_atom": 0}, "notes_on_the_results": {"notes": ["By their coarse meshes of k-points, the list's energies can be several meV off.", "Spins are opposed in all of the Fe2–Fe2 pairs at 3.61 Å and in half of the Fe1–Fe2 pairs at 3.68 Å. The pairs that F bridges at over 140° are Fe–F–Fe at 3.76 Å (146°), all opposed.", "This is the lowest state found from 37 collinear starts. The list's distances and energies, per Fe, are from rougher runs with fewer k-points, on the structure relaxed from parallel spins. With the two compared states relaxed and with the full k-points, this state lies 36 meV per Fe below parallel spins. The order that is lowest in the list has no final run to set against this one, so the pattern of the opposed spins is in doubt. The list leaves out further states, from −35 up.", "The electrons with a U may settle in several states, and this is the lowest that a search found in this cell."]}}